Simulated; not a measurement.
{"formula": "C12H13N3O5", "space_group": "P-1", "property": "spin–orbit splittings at the band edges", "method": {"name": "r²SCAN with spin–orbit coupling", "program": "dft", "known_error": "In our tests on 11 semiconductors with no atom heavier than tellurium, r²SCAN's split-off energies were typically 5% under the measured ones (in Carrier and Wei, arXiv:cond-mat/0403409), while its gaps are usually too narrow, and its spin splittings have had only one test against measurement (Sakano et al., arXiv:1205.3005)."}, "notes": ["The bands, and so the gap, were made self-consistent with spin–orbit coupling, with no atom moved.", "The crystal has an inversion, which with time reversal keeps every level twofold, so no band's spins are split.", "Coordinates of k are in the reciprocal axes of the conventional cell.", "The remaining notes are on the crystal's structure and ground state.", "In a crystal of molecules, the gap in r²SCAN+rVV10 was typically 35 to 45% narrower than by G₀W₀ in our tests."], "values": {"r²SCAN_gap_without_the_coupling_eV": 3.38, "r²SCAN_gap_with_the_coupling_eV": 3.38, "valence_top_at": "near k = (0.29, 0, 0.58)", "conduction_bottom_at": "zone-boundary point k = (0.5, 0, 0.5)", "valence_spin_splitting_meV": 0, "valence_spin_splitting_coefficient_α_eV_Å": 0, "conduction_spin_splitting_meV": 0, "conduction_spin_splitting_coefficient_α_eV_Å": 0}, "structure": {"cell": {"a": 7.342, "b": 8.529, "c": 10.464, "alpha": 72.35, "beta": 69.73, "gamma": 75.59}, "sites": [["C", "2i", 0.0072, 0.237, 0.1564], ["C", "2i", 0.0306, 0.2618, 0.5025], ["C", "2i", 0.0365, 0.3082, 0.3602], ["C", "2i", 0.0758, 0.7463, 0.705], ["C", "2i", 0.0927, 0.841, 0.3718], ["C", "2i", 0.0919, 0.8221, 0.9053], ["C", "2i", 0.1825, 0.411, 0.2916], ["C", "2i", 0.2513, 0.5014, 0.1433], ["C", "2i", 0.2625, 0.7917, 0.63], ["C", "2i", 0.2761, 0.8683, 0.8301], ["C", "2i", 0.3603, 0.8537, 0.6913], ["C", "2i", 0.3755, 0.9291, 0.9019], ["H", "2i", 0.0255, 0.8834, 0.2867], ["H", "2i", 0.025, 0.8347, 1.0122], ["H", "2i", 0.1159, 0.949, 0.3956], ["H", "2i", 0.1334, 0.5315, 0.095], ["H", "2i", 0.1528, 0.2655, 0.0962], ["H", "2i", 0.1979, 0.3227, 0.6074], ["H", "2i", 0.2383, 0.7699, 0.3345], ["H", "2i", 0.3, 0.6156, 0.135], ["H", "2i", 0.3333, 0.7751, 0.5243], ["H", "2i", 0.3748, 0.4249, 0.0839], ["H", "2i", 0.3693, 0.4843, 0.3764], ["H", "2i", 0.3992, 0.9859, 0.1146], ["H", "2i", 0.5034, 0.8898, 0.6325], ["O", "2i", 0.2005, 0.2894, 0.7699], ["O", "2i", 0.3039, 0.9302, 0.0272], ["O", "2i", 0.3853, 0.3562, 0.8618], ["O", "2i", 0.4555, 0.0215, 0.1757], ["O", "2i", 0.4535, 0.4064, 0.6349], ["N", "2i", 0.1662, 0.3315, 0.5146], ["N", "2i", 0.2561, 0.4224, 0.3885], ["N", "2i", 0.347, 0.3507, 0.7578]], "relaxed_in": "r²SCAN+rVV10", "starting_structure": "a measured one from the Crystallography Open Database"}, "ground_state": {"method": "r²SCAN+rVV10", "program": "dft", "energy_above_hull_meV_per_atom": 301, "magnetic_order": "none"}, "notes_on_the_results": {"notes": ["Without the coupling, neither edge is a threefold level that lies clear of the other bands, so no split-off energy is given.", "The remaining notes are on the crystal's structure and ground state.", "Its volume ends 7% smaller than in the measured structure from which it began. The calculation leaves out thermal and zero-point expansion."]}, "run_times": {"this_property": ["r²SCAN single point, 2 runs (66 atoms): 17 s (18 k-points) and 44 s (75 k-points) on 16 vCPUs (Intel Xeon).", "r²SCAN single point with band energies, 3 runs (66 atoms, 18 k-points): from 9 s (bands at 15 k-points) to 75 s (bands at 62 k-points) on 16 vCPUs, summing to 1.7 min.", "r²SCAN+SOC single point with band energies (66 atoms, 18 k-points, with a search for the band edges over many further k-points): 19 s on 16 vCPUs (AMD EPYC).", "Together these used 49 vCPU-minutes."]}}